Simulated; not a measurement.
{"formula": "PbPaF6", "space_group": "Fm-3m", "property": "electric field gradients and quadrupole couplings", "method": {"name": "r²SCAN", "program": "dft", "known_error": "In our tests on 74 crystals, none a known magnet or with a U, 83 quadrupole couplings lay typically 10% from the measured ones, but small ones can be far off, and in four salts with nearly degenerate d orbitals Fe's Mössbauer splittings were mostly 1.6 to 3 times too large."}, "notes": ["The gradients are for atoms at rest. Vzz is the tensor's principal value of largest size.", "Spin–orbit coupling is left out, which can move the gradients at and beside Pb and Pa. In our tests it moved some heavy elements' by next to nothing, and Bi's in Bi₂Se₃ by over half.", "The gradients are those of the magnetic state, whose order, uneven filling of the orbitals or slight distortion can give a site a gradient or an asymmetry that the structure's symmetry forbids. Where it makes a site's atoms differ, the largest is given.", "The remaining notes are on the crystal's structure and ground state.", "Few compounds of Pa have been made, so a missing competing phase is likelier than usual.", "A partly filled 5f shell has several states in r²SCAN, and a calculation can end in one that is up to 0.1 eV per atom above the lowest, with another gap and another ranking of the magnetic orders.", "r²SCAN puts the filled 5f levels of protactinium too high and the empty ones too low, so the real gap may be much wider than r²SCAN's, as it was by 1.5 to 2 eV in our tests of three dioxides.", "With spin–orbit coupling a gap in r²SCAN is usually too narrow, so it needn't be nearer the real one than the gap without.", "r²SCAN can choose the wrong magnetic order, or give one to a crystal that really has none."], "caution": "The crystal's structure or ground state is in some doubt; see the notes after the results.", "structure": {"cell": {"a": 9.316}, "sites": [["Pb", "4a", 0, 0, 0], ["Pa", "4b", 0.5, 0.5, 0.5], ["F", "24e", 0.2636, 0, 0]], "relaxed_in": "r²SCAN", "starting_structure": "a calculated one from the Open Quantum Materials Database"}, "values": {"sites": {"Pb": {"Vzz_1e21_V_per_m2": 0.0}, "Pa": {"Vzz_1e21_V_per_m2": 0.0}, "F": {"Vzz_1e21_V_per_m2": 4.29, "asymmetry": 0.0, "Vzz_axis": "along ⟨100⟩ (along its bonds to Pa and Pb)"}}}, "ground_state": {"method": "r²SCAN", "program": "dft", "energy_above_hull_meV_per_atom": 72, "magnetic_order": "ferromagnetic", "kind_of_order_is_decided_in_this_method": false}, "notes_on_the_results": {"notes": ["Among the atoms of F, Vzz lies along 3 different directions.", "By Löwdin's projections, F's p orbital along the axis of Vzz holds 1.79 electrons, and the two across it 1.89 each on average. These counts move charge from anions to cations, so they compare only between sites with like neighbours, and to about 0.03 electron. In our tests an imbalance of under 0.2 electron followed the gradient poorly.", "The remaining notes are on the crystal's structure and ground state.", "The ground state's moments on protactinium are the spins alone, without the orbital moments that spin–orbit coupling brings. The real moments on protactinium, and their order, may be quite different, or they may vanish.", "The magnetic order is undecided, since the lowest states are too close to rank with confidence.", "The gap depends on the order: in r²SCAN and on the same k-points, another state, with opposed spins and no net moment, has a gap that is 0.13 eV wider."]}, "run_times": {"this_property": ["r²SCAN single point with electric field gradients (8 atoms, 6×6×6 k-mesh, spin-polarised): 29 s on 4 vCPUs (Intel Xeon).", "r²SCAN single point (8 atoms, 6×6×6 k-mesh, spin-polarised): 9 s on 4 vCPUs (AMD EPYC).", "Together these used 2.5 vCPU-minutes."]}}